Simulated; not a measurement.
{"formula": "CaCu3Ru4O12", "space_group": "Im-3", "property": "vacancy", "of": {"defect": "Cu vacancy", "charge": 0}, "method": {"name": "r²SCAN supercell, relaxed in a fixed cell", "program": "dft", "known_error": "In 25 pure metals the vacancy's energy was 0.3 eV from the measured one on average and up to 1.1 eV off; no alloy or metallic compound was checked, and of magnetic compounds only two oxides, whose O vacancies were 0.3 and 0.9 eV too high."}, "notes": ["It is in a ferrimagnetic supercell of 80 atoms that repeats every 10.5 Å.", "In the compound the chemical potential of Cu is at most its element's, and wherever it is lower, the vacancy costs less by as much.", "The remaining notes are on the crystal's structure and ground state.", "r²SCAN binds monovalent Cu in oxides too weakly against divalent Cu and the metal, by about 0.1 eV for each Cu atom in our test against measurement. So it makes Cu₂O unstable against CuO and Cu, though the real one is stable.", "Without a U, r²SCAN can turn an insulating oxide or halide with moments into a metal.", "r²SCAN can give a metal moments that are too large, or that the real one lacks, and can choose the wrong order."], "caution": "The crystal's structure or ground state is in some doubt; see the notes after the results.", "structure": {"cell": {"a": 7.411}, "sites": [["Ca", "2a", 0, 0, 0], ["Cu", "6b", 0, 0.5, 0.5], ["Ru", "8c", 0.25, 0.25, 0.25], ["O", "24g", 0, 0.1724, 0.3082]], "relaxed_in": "r²SCAN", "starting_structure": "a measured one from the Crystallography Open Database"}, "values": {"formation_energy_with_its_atom_put_in_its_element_eV": 1.25, "the_same_with_no_atom_moved_eV": 1.88, "element_as": "fcc Cu (space group Fm-3m)", "change_of_net_moment_muB": 3.0}, "ground_state": {"method": "r²SCAN", "program": "dft", "energy_above_hull_meV_per_atom": 5, "magnetic_order": "ferrimagnetic"}, "notes_on_the_results": {"notes": ["Relaxing moves the nearest atoms: 4 O by 0.12 Å outwards.", "A learned potential (PET-OMat) gave DFT its first guess, and found no other low minimum by pushing the atoms around this vacancy.", "The remaining notes are on the crystal's structure and ground state.", "The ground state leaves out spin–orbit coupling, which is strong on Ru, and can change or remove the moments, and with them the order and any gap."]}, "run_times": {"this_property": ["The learned potential PET-OMat, relaxations of a supercell with a vacancy (79 atoms, 1 defect position): 39 s on 16 vCPUs (AMD EPYC).", "r²SCAN relaxation in a fixed cell, 2 runs (3×3×3 k-mesh, spin-polarised): 58 s (79 atoms, 4 steps) and 64 s (80 atoms, 5 steps) on 16 vCPUs (AMD EPYC).", "r²SCAN single point, 2 runs (20 atoms, spin-polarised): 8 s (108 k-points) and 51 s (864 k-points) on 4 vCPUs.", "r²SCAN single point, 2 runs (79 atoms, spin-polarised): 39 s (3×3×3 k-mesh) and 3.4 min (6×6×6 k-mesh) on 16 vCPUs (AMD EPYC).", "Together these used 1.8 vCPU-hours.", "Its runs, timed or not, include those on the perfect crystal, but not any shared ones behind its element's energy."]}}